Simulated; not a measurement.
{"formula": "K3LiCr2O8", "space_group": "P-3m1", "property": "band gap", "method": {"name": "HSE06, without phonons or spin–orbit coupling, but for the values that name the coupling", "program": "dft", "known_error": "We have no test on chromates, and in our tests on 35 oxides of other early transition metals with wide gaps, HSE06 lay 1.0 eV above the measured edge of absorption on average."}, "notes": ["The chromate ion also absorbs light below this gap, by an excitation within the ion, so the gap is no edge of absorption."], "structure": {"cell": {"a": 5.669, "c": 7.371}, "sites": [["K", "1a", 0, 0, 0], ["K", "2d", "1/3", "2/3", 0.3365], ["Li", "1b", 0, 0, 0.5], ["Cr", "2d", "1/3", "2/3", 0.764], ["O", "2d", "1/3", "2/3", 0.9838], ["O", "6i", 0.1762, 0.8238, 0.685]], "relaxed_in": "r²SCAN", "starting_structure": "a calculated one, made by putting other elements into a structure from the Materials Project or the Crystallography Open Database and relaxing it with the learned potential PET-OMat"}, "values": {"band_gap_eV": 4.39, "gap_type": "indirect, but nearly direct", "valence_top_at": "Γ", "conduction_bottom_at": "M", "least_direct_gap_eV": 4.42, "least_direct_gap_at": "M", "band_gap_with_spin_orbit_eV": 4.39}, "ground_state": {"method": "r²SCAN", "program": "dft", "energy_above_hull_meV_per_atom": 7, "band_gap_eV": 3.24, "magnetic_order": "none"}, "notes_on_the_results": {"notes": ["Spin–orbit coupling doesn't change the gap in r²SCAN on this structure, and so is taken not to change HSE06's."]}, "run_times": {"this_property": ["HSE06 single point with band energies (14 atoms, 36 k-points, bands at 3 k-points): 19 s on 16 vCPUs (Intel Xeon).", "r²SCAN+SOC single point with band energies (14 atoms, 48 k-points, with a search for the band edges over many further k-points): 8 s on 16 vCPUs (Intel Xeon).", "Together these used 7.2 vCPU-minutes.", "Of these, the runs added for a study of the band edges with spin–orbit coupling (methods run: r²SCAN+SOC) used 2.1 vCPU-minutes.", "A calculation may also rest on runs that weren't added for it."]}}